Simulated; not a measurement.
{"formula": "Nd2Zr2O7", "space_group": "Fd-3m", "property": "relaxed structure and ground state", "method": {"name": "r²SCAN0", "program": "our DFT code", "in_general": "The crystal is relaxed with density functional theory in our DFT code, a plane-wave PAW code, using r²SCAN0, a hybrid of r²SCAN with a quarter of exact exchange, with spin. DFT starts from a learned potential's guess (PET-MAD or PET-OMat) where that lies near the starting structure, and from the starting structure too where the guess goes far. A few collinear magnetic orders are tried wherever a moment survives, and the relaxation keeps the starting symmetry unless such an order lowers it. All this is at 0 K, for perfectly ordered crystals, without zero-point energy, spin–orbit coupling, a Hubbard U or long-range dispersion forces. Here r²SCAN relaxes each crystal first and searches its magnetic orders. r²SCAN0 then relaxes it again on a coarser k-mesh, and its energy is corrected to the usual mesh by the change that r²SCAN shows between the two. In HSE06, where we tested it, that leaves an error of about 2 meV per atom in an insulator, and up to 20 in a metal. Where both functionals give a crystal no moments and a gap of over 0.15 eV, and r²SCAN shows that the coarser mesh displaces its structure, that is corrected in the same way.", "caveats": ["Holding 4f in the core can leave false steps in formation energy against La and Lu, which keep it in the valence. We haven't measured them in r²SCAN0. A frozen 4f shell overstates the lanthanides' contraction. In our r²SCAN tests against measured cells, insulators' volumes were typically 2% too large with Pr or Nd and 1 to 2% too small with Dy to Tm, against 0.5% too large with Y, La or Lu.", "Our PAW files hold the 4f electrons of Nd in the core, as those of a trivalent ion, so its 4f moments and levels are left out unless a method treats that shell by name."]}, "notes": ["Nd is calculated as trivalent, with its 4f electrons held in the core, so their moment and levels are left out. Its PAW file is pslibrary's, regenerated by Quantum ESPRESSO 7.5's atomic code with an added f projector that was set by agreement with VASP.", "Holding 4f in the core can leave false steps in formation energy against La and Lu, which keep it in the valence. We haven't measured them in r²SCAN0. A frozen 4f shell overstates the lanthanides' contraction. In our r²SCAN tests against measured cells, insulators' volumes were typically 2% too large with Pr or Nd and 1 to 2% too small with Dy to Tm, against 0.5% too large with Y, La or Lu."], "values": {"volume_Å3_per_atom": 13.78, "density_g_per_cm3": 6.38, "formation_energy_eV_per_atom": -3.843, "band_gap_eV": 6.32, "least_direct_gap_eV": 6.36, "magnetic_order_without_4f_moments": "none"}, "structure": {"origin_choice": 2, "cell": {"a": 10.665}, "sites": [["Nd", "16c", 0, 0, 0], ["Zr", "16d", 0.5, 0.5, 0.5], ["O", "8a", 0.125, 0.125, 0.125], ["O", "48f", 0.4161, 0.125, 0.125]], "relaxed_in": "r²SCAN0", "starting_structure": "a measured one from the Crystallography Open Database", "before_relaxation": {"space_group": "Fd-3m", "origin_choice": 2, "cell": {"a": 10.684}, "sites": [["Nd", "16c", 0, 0, 0], ["Zr", "16d", 0.5, 0.5, 0.5], ["O", "8a", 0.125, 0.125, 0.125], ["O", "48f", 0.4154, 0.125, 0.125]]}}, "measured": ["Measured at an unlisted temperature: a = 10.684 Å (Physica Status Solidi, Sectio B: Basic Research 101, 765, 1980; COD 1530978). The relaxed volume is 0.5% smaller. In the measured cell, the relaxed fractional coordinates put every atom within 0.01 Å of its measured place."], "notes_on_the_results": {"notes": ["Relaxed Nd₂Zr₂O₇: space group Fd-3m, 22 atoms in the primitive cell, 13.78 Å³ per atom, 6.38 g/cm³", "Neighbours: Nd has 8 O (2 at 2.31 and 6 at 2.59 Å, the nearest two 180° apart). Zr has 6 O at 2.09 Å [ZrO₆ octahedron, angles 82 to 98°]. O1 has 4 Nd at 2.31 Å. O2 has 2 Zr at 2.09 Å (129° apart) and 2 Nd at 2.59 Å. The shortest Nd–Nd distance is 3.77 Å, Nd–Zr 3.77 Å and Zr–Zr 3.77 Å.", "Formation energy: −3.843 eV per atom, from double hcp Nd (space group P6_3/mmc), ω-Zr (space group P6/mmm; r²SCAN0 puts this form 18 meV per atom lower than hcp Zr) and O₂ molecules.", "Magnetism: no moments. Nd's 4f moment is left out, since its 4f electrons are held in the core.", "r²SCAN had relaxed the crystal to 13.96 Å³ per atom.", "Band gap (r²SCAN0): 6.32 eV, indirect, from X to Γ. The least direct gap is 6.36 eV, at Γ. On this structure r²SCAN's gap is 4.19 eV, and its least direct gap is 4.20 eV."]}, "run_times": {"this_calculation": ["The learned potential PET-OMat, first guess at the structure, which DFT may not use (22 atoms): 9 s on 4 vCPUs (AMD EPYC).", "Our DFT code, r²SCAN single point, 4 runs (22 atoms): from 6 s to 18 s (both of those: 5×5×5 k-mesh) on 4 vCPUs, summing to 48 s.", "Our DFT code, r²SCAN relaxation (22 atoms, 3×3×3 k-mesh, 5 steps): 8 s on 4 vCPUs (Intel Xeon 6975P-C).", "Our DFT code, r²SCAN0 relaxation (22 atoms, 2×2×2 k-mesh, 4 steps): 42 s on 16 vCPUs (AMD EPYC).", "Our DFT code, r²SCAN single point with band energies, 2 runs (22 atoms, 3×3×3 k-mesh): 9 s (bands at 5 k-points) and 22 s (bands at 20 k-points) on 4 vCPUs (AMD EPYC).", "Our DFT code, r²SCAN0 single point (22 atoms, 16 k-points): 18 s on 16 vCPUs (AMD EPYC).", "Together these used 22 vCPU-minutes."]}}